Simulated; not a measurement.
{"formula": "Cu3VS4", "space_group": "P-43m", "property": "an insulator's band gap by Slater's half-occupation idea, a semilocal stand-in for GW", "method": {"name": "the DFT-1/2 method, starting from the crystal as relaxed in r²SCAN", "program": "VASP 6.6.1; Quantum ESPRESSO 7.5 for the free atoms' tabulated potentials", "run_in": "PBEsol-1/2", "in_general": "Ferreira, Marques and Teles's method (2008) adds to PBEsol the change in an atom's potential on losing half an electron, cut off to give the widest gap. It is self-consistent, without spin–orbit coupling. Against Tran and Blaha's measured gaps (2017), ours average 0.3 eV too wide for 32 semiconductors (at worst 1.0), and too narrow for five wide-gap oxides (0.5), seven wide-gap halides (1.0), and copper(I) oxide and halides (0.9). Quantum ESPRESSO's atomic code gives that change in the potential, and VASP the levels. Our own scripts trim the change, add it to the PAW data, choose the shells and radii, and find the band edges.", "caveats": ["The compounds of copper(I) that we compared with measurement have much Cu d at the top too. On average the gaps of three halides and an oxide came out 0.9 eV too narrow, and those of six chalcopyrites with S, Se or Te 0.3 eV.", "Its base functional and its rule for d shells were kept here partly because the alternatives overshot measured gaps further, and this crystal may have been among those compared."]}, "notes": ["In plain PBEsol, the valence top's projection on the atoms' orbitals is 55% Cu d and 41% S p. Half an electron was taken from each of Cu 3d and S 3p."], "values": {"band_gap_in_PBEsol-1/2_in_eV": 1.6, "excess_of_the_least_direct_gap_over_the_band_gap_in_PBEsol-1/2_in_eV": 0.21}, "structure": {"cell": {"a": 5.377}, "sites": [["Cu", "3c", 0, 0.5, 0.5], ["V", "1b", 0.5, 0.5, 0.5], ["S", "4e", 0.2634, 0.2634, 0.2634]], "relaxed_in": "r²SCAN", "starting_structure": "a measured one from the Crystallography Open Database"}, "notes_on_the_results": {"notes": ["Band gap in PBEsol-1/2, by VASP, on the structure that r²SCAN gave: 1.60 eV, indirect, from R to X. The least direct gap is 1.81 eV, at a point near k = (0.5, 0.5, 0.2). Here k is in the reciprocal axes of the conventional cell.", "The radii were scanned on a coarser k-mesh, where plain PBEsol gives a gap of 1.03 eV. With Cu 3d's potential cut off at 1.80, 2.10 and 2.46 Å, the gap is 1.55, 1.60 and 1.54 eV, against 1.15 without it, so 2.08 Å was taken, at the peak of a curve through those. With S 3p's potential cut off at 1.53, 1.80 and 2.10 Å, the gap is 1.57, 1.60 and 1.56 eV, against 1.49 without it, so 1.79 Å was taken, at the peak of a curve through those.", "With the correction, the projection is 60% Cu d and 36% S p at the valence top, and 69% V d, 15% Cu d and 12% S p at the conduction bottom. The compounds of copper(I) that we compared with measurement have much Cu d at the top too. On average the gaps of three halides and an oxide came out 0.9 eV too narrow, and those of six chalcopyrites with S, Se or Te 0.3 eV.", "Band gap in r²SCAN itself, by our DFT code in the ground state: 1.19 eV, indirect, from R to X."]}, "run_times": {"this_calculation": ["VASP, PBEsol-1/2 ground state and band-edge search, with the coarser runs that choose the correction (8 atoms, 54 k-points): 3.2 min on 16 vCPUs (Intel Xeon)."]}}